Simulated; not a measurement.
{"formula": "FeN", "space_group": "F-43m", "property": "dielectric response", "method": {"name": "PBEsol+U (U = 3.5 eV on Fe) perturbation theory, at 0 K, in its magnetic order and averaged over that order's domains", "program": "dft", "known_error": "In our tests of PBEsol on magnetic insulators, nearly all with a U, the electronic permittivity was typically 17% above the measured one (17 crystals, whose mean errors ran from 5 to 40%), and the static one typically 15% off, mostly too high, and at worst by about 43% (19, many measured at room temperature)."}, "notes": ["The indices and the reflectance, at normal incidence, hold well below the gap and above the vibrations, and the polarisability is by Clausius and Mossotti's relation.", "The listed frequencies are harmonic, at Γ and transverse, with each degenerate set given once. Stability away from Γ wasn't calculated.", "The static permittivity is for a cell that keeps its shape, so it leaves out any part from a piezoelectric strain.", "The remaining notes are on the crystal's structure and ground state.", "r²SCAN can choose the wrong magnetic order, or give one to a crystal that really has none."], "caution": "Some of these results are doubtful; see the notes after them.", "values": {"static_permittivity": 21.9, "electronic_permittivity": 15.8, "ionic_permittivity": 6.16, "refractive_index": 3.97, "principal_refractive_indices": [3.97, 3.97, 3.97], "birefringence": 0.0, "reflectance_below_the_gap": 0.357, "electronic_polarisability_Å3_per_formula_unit": 4.44, "static_permittivity_tensor": [[21.9, 0, 0], [0, 21.9, 0], [0, 0, 21.9]], "electronic_permittivity_tensor": [[15.8, 0, 0], [0, 15.8, 0], [0, 0, 15.8]], "born_charges_e": [{"site": "Fe", "mean": 2.92}, {"site": "N", "mean": -2.92}], "infrared_active_frequencies_cm-1": [522], "permittivity_that_each_adds": [6.16], "other_optical_frequencies_cm-1": [], "highest_polar_longitudinal_frequency_cm-1": 616}, "structure": {"cell": {"a": 4.44}, "sites": [["Fe", "4a", 0, 0, 0], ["N", "4c", 0.25, 0.25, 0.25]], "relaxed_in": "r²SCAN", "starting_structure": "a measured one from the Crystallography Open Database"}, "ground_state": {"method": "r²SCAN", "program": "dft", "energy_above_hull_meV_per_atom": 0, "magnetic_order": "antiferromagnetic"}, "notes_on_the_results": {"notes": ["Perturbation theory here doesn't take r²SCAN with spin, so the crystal was relaxed again in PBEsol+U, with a U of 3.5 eV on Fe. These results are for that crystal, and the structure that is given is the one from which it began. The new cell is 2.2% larger, and its gap on the k-mesh is 0.50 eV.", "The ions' part of the static permittivity comes from the vibration at 522 cm⁻¹, whose kinetic energy is 80% N and 20% Fe.", "With so narrow a gap the electronic permittivity can be far off.", "The remaining notes are on the crystal's structure and ground state.", "Its volume ends 10% larger than in the measured structure from which it began, which is beyond the usual error.", "Calculated moments can open a gap as narrow as this crystal's in one that is really a metal, as r²SCAN's do in TaSe₂, though a real gap may also be wider."]}, "run_times": {"this_property": ["PBEsol+U single point, 3 runs (8 atoms, spin-polarised): from 4 s (5×5×5 k-mesh) to 11 s (432 k-points) on 4 vCPUs (AMD EPYC), summing to 25 s.", "PBEsol+U relaxation (8 atoms, 200 k-points, spin-polarised, 5 steps): 21 s on 4 vCPUs (AMD EPYC).", "PBEsol+U single point with band energies, 2 runs (8 atoms, 432 k-points, spin-polarised): 12 s (bands at 21 k-points) and 26 s (bands at 115 k-points) on 4 vCPUs (AMD EPYC).", "PBEsol+U DFPT Γ-point phonons, permittivity and Born charges with their ground state (8 atoms, 245 k-points, 480-point k-mesh for the field's response in a reduced basis, spin-polarised): 5.8 min on 16 vCPUs (AMD EPYC).", "Together these used 98 vCPU-minutes."]}}